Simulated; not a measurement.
{"formula": "TlNdS2", "space_group": "R-3m", "property": "point defect", "of": {"defect": "Co on Nd's site"}, "method": {"name": "DD-RSH-CAM supercell at one k-point, with the atoms held where r²SCAN+rVV10 left them after a search in PBEsol, and corrected for its size", "program": "VASP 6.6.1, with our DFT code for the band gap and the permittivities, and pydefect 0.10.1 for the correction", "known_error": "Only four levels of V to Ni in semiconductors were checked, which were 0.5 eV from measured ones on average and up to 1.2."}, "notes": ["Charges from +4 to −4 were calculated, in a supercell of 48 atoms whose images lie 11.4 Å apart. There, at one mean-value k-point, away from Γ, VASP relaxed 51 defect structures with PBEsol, and then, with r²SCAN+rVV10, the best at each charge that the defect held. A relaxation stops, often at its first step in the second functional, once it is predicted to gain under 4 meV more in the first or 8 meV in the second, and that gain is counted. One that runs out of steps may have up to 50 meV left. The size correction (after Kumagai and Oba) uses a static permittivity of 20 to 27 by axis.", "Where Co has a partly filled d or f shell, its levels are less sure, since its structures and spins come from semilocal functionals, and a hybrid too can misplace such a shell.", "An electron that might trap itself beside it wasn't sought. Only the nearest neighbours are listed, so longer bonds may be left out.", "The remaining notes are on the crystal's structure and ground state.", "Nd is calculated as trivalent, with its 4f electrons held in the core, so their moment and levels are left out. Its PAW file is pslibrary's, regenerated with an added f projector that was set by agreement with VASP.", "The gap in r²SCAN+rVV10 is typically 20 to 30% too narrow, by our tests.", "The ground state's values with spin–orbit coupling are our DFT code's without it, plus the changes that VASP finds in r²SCAN, since our DFT code can't add it with our PAW files that hold 4f electrons in the core."], "caution": "Some of these results are doubtful; see the notes after them.", "values": {"host_band_gap_eV": 2.38, "stable_charges": [0, -1], "further_charges_may_be_stable": true, "transition_levels": [{"charges": "0/-1", "above_valence_band_eV": null, "below_conduction_band_eV": null}]}, "structure": {"cell": {"a": 4.145, "c": 22.288}, "sites": [["Tl", "3a", 0, 0, 0], ["Nd", "3b", 0, 0, 0.5], ["S", "6c", 0, 0, 0.2358]], "relaxed_in": "r²SCAN+rVV10", "starting_structure": "a calculated one from the Materials Project"}, "ground_state": {"method": "r²SCAN+rVV10", "program": "our DFT code", "energy_above_hull_meV_per_atom": 0, "magnetic_order_without_4f_moments": "none"}, "notes_on_the_results": {"notes": ["VASP then ran DD-RSH-CAM on seven of the defect's structures and on the perfect cell, with the atoms held. Those are the states that were stable in r²SCAN or might become so, with any other spin that lay lowest in PBEsol but that neither of the two could hold, and the hybrid hasn't tested any other charge. The valence-band top is the perfect cell's highest level, moved by r²SCAN's step from its k-point to the true top, and the gap of 2.4 eV is DD-RSH-CAM's by our DFT code. These values leave out spin–orbit coupling, which hardly changes the ground state's gap. The 4f electrons of Nd are held in the core, so any band edge, level or trapping that they would bring is left out. DD-RSH-CAM's share of exact exchange falls from 100% at short range to 15% at long range, which is the inverse of the crystal's electronic permittivity, and is half way between at 0.4 Å.", "As the Fermi level rises through the gap, the defect's charge goes from 0 to −1. (0/−1) isn't settled: at a charge of 0, a further hole may well be held like the one before it, but this method can't show by how much. It isn't known whether the defect can turn positive.", "Counting from the valence-band top, the study from r²SCAN+rVV10's energies, in HSE06's gap of 2.2 eV, has (0/−1) not settled; (−1/−2) at 0.98 eV. That puts (−1/−2) 1.18 eV below HSE06's conduction-band bottom.", "At a charge of −1, with three unpaired electrons and 97% of the atoms' spin on one Co, it has 5 S at 2.44 to 2.64 Å, where Nd had 6 S at 2.85 Å (of which 1 S is now 3.47 Å away), and lies 0.4 Å off the site.", "At a charge of −2, DD-RSH-CAM leaves a force of 0.8 eV/Å, net of any in the perfect cell, on an atom of a localised state that misses being stable by 0.26 eV, so that state might gain up to some tenths of an eV by relaxing.", "These further numbers aren't settled. By DD-RSH-CAM's own states, at +2, +1, 0, −1, −2, −3 and −4, (0/−1) lies 2.90 eV inside the valence band. A level so far inside a band says little of the defect, since one of its two states is then far from the lowest at its charge."]}, "run_times": {"this_property": ["Our DFT code, r²SCAN DFPT permittivity and Born charges with their ground state (4 atoms, 196 k-points, 256-point k-mesh for the field's response in a reduced basis, 1,920-point k-mesh for the sum of the electric susceptibility): 2.4 min on 4 vCPUs (AMD EPYC).", "Our DFT code, RPA@r²SCAN dielectric matrix at one q-point with its ground state (4 atoms, 4 k-points, 992 empty bands, 150 eV screening cutoff): 12 s on 16 vCPUs (Intel Xeon).", "Our DFT code, DD-RSH-CAM single point (4 atoms, 100 k-points): 2.1 min on 16 vCPUs (AMD EPYC).", "Our DFT code, DD-RSH-CAM's screened stand-in single point with band energies, 2 runs (4 atoms, 100 k-points): 3.3 min (bands at 1 k-point) and 3.5 min (bands at 3 k-points) on 16 vCPUs (AMD EPYC).", "Our DFT code, r²SCAN single point, 2 runs (4 atoms): 5 s (100 k-points) and 6 s (392 k-points) on 4 vCPUs (AMD EPYC).", "Our DFT code, r²SCAN single point with band energies, 3 runs (4 atoms): from 6 s (100 k-points, bands at 42 k-points) to 8 s (100 k-points, bands at 68 k-points) on 4 vCPUs (AMD EPYC), summing to 20 s.", "Our DFT code, HSE06 single point with band energies, 2 runs (4 atoms, 100 k-points): 2.1 min (bands at 1 k-point) and 2.5 min (bands at 3 k-points) on 16 vCPUs (AMD EPYC).", "Our DFT code, r²SCAN DFPT Γ-point phonons, permittivity and Born charges with their ground state (4 atoms, 196 k-points, 256-point k-mesh for the field's response in a reduced basis, 1,920-point k-mesh for the sum of the electric susceptibility): 4.1 min on 4 vCPUs (AMD EPYC).", "pydefect, finite-size charge corrections, 68 runs: 2 to 3 s each on 4 vCPUs, summing to 2.4 min.", "Its runs, timed or not, include those on the perfect crystal, and the semilocal search for the defect's structures."]}}